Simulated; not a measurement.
{"formula": "CaIn2F8", "space_group": "C2/m", "property": "point defect", "of": {"defect": "Sn on In's site"}, "method": {"name": "r²SCAN supercell at one k-point, searched from several starting structures in PBEsol, relaxed in VASP, given its energies by single points in our DFT code, corrected for its size, and set against HSE06's band edges", "program": "VASP 6.6.1 for the supercells' structures, with our DFT code for their energies, our DFT code for the band edges and the permittivity, and pydefect 0.10.1 for the correction", "known_error": "Twenty donors' levels were 0.15 eV from measured ones on average, but the seven deeper than 0.1 eV were 0.4 off and the worst 1.4; formation energies were 0.5 eV off for Schottky and Frenkel pairs, nearly all in halides, and a like calculation of neutral oxygen vacancies was 0.8 eV off. All those tests but the oxygen vacancies' had VASP's energies for the supercells, and not our DFT code's. The cells weren't relaxed again in our DFT code, which would usually change the energies only slightly. A capture's relaxation and emission peak are more sensitive to that."}, "notes": ["Charges from +1 to −1 were calculated, in a supercell of 88 atoms whose images lie 11.5 Å apart. There, at one mean-value k-point, away from Γ, VASP relaxed eleven defect structures with PBEsol, and then, with r²SCAN, the best at each charge that the defect held. A relaxation stops, often at its first step in the second functional, once it is predicted to gain under 4 meV more in the first or 8 meV in the second, and that gain is counted. One that runs out of steps may have up to 50 meV left. The size correction (after Kumagai and Oba) uses a static permittivity of 5.0 to 10.6 by axis.", "The remaining notes are on the crystal's structure and ground state.", "The gap of a halide in r²SCAN is typically 25 to 35% too narrow, by our tests."], "caution": "Some of these results are doubtful; see the notes after them.", "values": {"host_band_gap_eV": 6.9, "stable_charges": [1, -1], "transition_levels": [{"charges": "+1/-1", "above_valence_band_eV": 5.5, "below_conduction_band_eV": 1.4}], "formation_energy_with_fermi_level_at_valence_band_top_eV": {"+1": -4.58, "0": 1.23, "-1": 6.41}, "formation_energy_with_fermi_level_in_mid_gap_eV": -1.13, "growth_for_these_energies": {"favours_the_defect": "most", "chemical_potentials_from_elements_at_0_K_eV": {"Sn": -0.67, "In": -1.35}, "in_equilibrium_with": ["the phases into which the crystal would decompose, in its place", "solid CaF₂ from the Materials Project", "solid InF₃ from the Materials Project", "solid CaSn₂F₆ from the Materials Project", "solid CaSnF₆ from the Materials Project"]}, "capture_of_a_carrier": {"charge_before": -1, "captures": "hole", "zero_phonon_line_eV": 5.18, "relaxation_energy_eV": 2.0, "mean_phonon_energy_meV": 42, "huang_rhys_factor": 47.3, "classical_barrier_to_nonradiative_capture_eV": 1.27, "emission_peak_if_radiative_eV": 3.18, "emission_width_at_300_K_eV": 0.83}}, "structure": {"cell": {"a": 8.886, "b": 6.689, "c": 5.512, "beta": 103.21}, "sites": [["Ca", "2a", 0, 0, 0], ["In", "4i", 0.3192, 0, 0.5561], ["F", "4i", 0.1883, 0, 0.811], ["F", "4i", 0.438, 0, 0.2683], ["F", "8j", 0.1433, 0.1921, 0.3206]], "relaxed_in": "r²SCAN", "starting_structure": "a calculated one from the Alexandria database"}, "ground_state": {"method": "r²SCAN", "program": "our DFT code", "energy_above_hull_meV_per_atom": 33, "magnetic_order": "none"}, "notes_on_the_results": {"notes": ["Aligned by the mean electrostatic potential, HSE06's valence-band top lies 1.09 eV below r²SCAN's, and its conduction-band bottom 0.37 eV above r²SCAN's, whose gap is 5.45 eV with the supercell's settings. Unless it is said below, a deep level stays put while those edges move, so its depth changes by that edge's shift.", "The formation energies and levels are from single points in our DFT code with r²SCAN, at the same k-point, on the structures that VASP relaxed: the perfect cell's and the defect's at charges of +1, 0 and −1. The elements' energies are our DFT code's too, as the chemical potentials are. The structures, the spins, the orbitals that decide which states count and the relaxation that follows a capture are VASP's. So are r²SCAN's own gap and band edges above, and the energy by which the perfect crystal traps a carrier, which therefore compares only roughly with the energies here.", "The level (+1/−1) takes more than one electron at once (negative U), and there the charge 0 lies 0.32 eV higher.", "At a charge of +1, it has 7 F at 1.95 to 2.09 Å, where In had 7 F at 2.02 to 2.20 Å. At a charge of −1, it has 6 F at 2.11 to 2.53 Å, where In had 7 F at 2.02 to 2.20 Å (of which 1 F is now 2.68 Å away), and lies 0.3 Å off the site, and one F atom has moved 0.8 Å away from the defect's site.", "These energies put the crystal 33 meV per atom above its competing phases of other formulas, so it is taken as level with them, which narrows the chemical potentials' range or fixes them.", "At a charge of −1 the defect can capture a hole from the valence-band top, which frees 5.18 eV. The atoms then move, by 6.1 amu^½ Å in mass-weighted distance, and give 2.00 eV to phonons, so the emission peaks at 3.18 eV. Of that relaxation, 0.57 eV is the correction for the cell's size, mostly for the ions' polarisation beyond it. The motion and its forces are only those within the cell. By the forces that set off that motion, the phonons' mean energy is 42 meV, and so the Huang–Rhys factor is 47. That makes the band 0.68 eV wide at half its height in the cold, and 0.83 eV at 300 K. The two states' parabolas cross 1.3 eV up, which is the classical barrier to capture without light. Any error in HSE06's gap passes into these energies. This capture is at the level (0/−1), 5.18 eV above the valence-band top and 1.72 eV below the conduction-band bottom. That isn't among the levels above, since the state at a charge of 0 misses being stable by 0.32 eV where it comes nearest. In that state, with one unpaired electron and 50% of the atoms' spin on one Sn, it has 7 F at 2.04 to 2.26 Å, where In had 7 F at 2.02 to 2.20 Å. Stiff modes rule the phonons' mean energy, so the Huang–Rhys factor is a lower bound. The hole is taken from its band's edge, though by this method it first traps itself in this crystal, by 1.89 eV, which would lower the zero-phonon line by as much. In our tests in GaN, this method's emission peaks were 0.15 to 0.9 eV too low.", "F₂ is taken as no richer than at 1000 K and 1 bar, and all else is at 0 K. With the Fermi level less than 4.58 eV above the valence-band top, or less than 0.49 eV below the conduction-band bottom, its energy is below zero, so it would form until it had pushed the Fermi level back.", "Only the nearest neighbours are listed, so longer bonds may be left out. HSE06 often makes so wide a gap too narrow, by a few tenths of an eV or, in the widest, by over 2 eV, so levels may lie further from one edge or both than is given, and one just inside the true gap may be missed. The edges' error also passes into the formation energies of charged states, and of those with a shallow or localised carrier."]}, "run_times": {"this_property": ["Our DFT code, r²SCAN single point (11 atoms, 60 k-points): 13 s on 4 vCPUs (Intel Xeon).", "Our DFT code, HSE06 single point (11 atoms, 36 k-points): 15 s on 16 vCPUs (AMD EPYC).", "Our DFT code, r²SCAN single point with band energies (11 atoms, 147 k-points, bands at 4 k-points): 11 s on 4 vCPUs (Intel Xeon).", "Our DFT code, r²SCAN DFPT Γ-point phonons, permittivity and Born charges with their ground state (11 atoms, 60 k-points, further k-points of its own for the field's response): 20 s on 16 vCPUs (AMD EPYC).", "pydefect, finite-size charge corrections, 11 runs: 2 to 3 s each on 4 vCPUs (AMD EPYC), summing to 24 s.", "Our DFT code, r²SCAN single point, 4 runs (88 atoms, 1 k-point): from 38 s (charged cell) to 56 s (spin-polarised) on 4 vCPUs (Intel Xeon), summing to 2.9 min.", "Its runs, timed or not, include those on the perfect crystal, and any on an element, but not those behind its hull of competing phases."]}}